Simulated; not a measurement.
{"series": "Loss of OEt from MCl(OEt) as a radical, in the gas", "what_changes": "the central atom, M", "about": "These values are gathered from the members' own records, and the series may have further members that aren't given here. A pair of members is compared in the methods that have both. The methods disagree on it if two put it in opposite orders, each by more than any stated margin, and it's otherwise too close to tell if one is within that margin. Signs are counted likewise. A percentage is null where the mean size is within the margin. Agreement between methods doesn't show that they're right.", "quantities": [{"quantity": "the reaction's enthalpy at 298 K, in kJ/mol", "methods_and_checks": ["Single points, in Gaussian bases, on PBE0-D3(BJ) structures, with shared vibrational and spin–orbit terms. CCSD(T) is in a triple-zeta basis, with MP2's correction to quadruple zeta. A member may never have been made. The check that follows covers only the members that are marked as within it. On 36 measured main-group bond enthalpies (nearly all to H, halogens or alkyls, and none of them to Ga or In), ωB97M-V is off by a mean of 10 kJ/mol (3.1%), and passes the marks that were set beforehand."], "members": [{"member": "MgCl(OEt)", "ωB97M-V": 390.8, "PBE0-D3(BJ)": 361.8, "r²SCAN-D4": 363.6, "ωB97M(2)": 380.0, "CCSD(T)": 400.9}, {"member": "ZnCl(OEt)", "note": "ωB97M-V's reaction energy is 27 kJ/mol below CCSD(T)'s 377 (both electronic), so the main value is unsure.", "ωB97M-V": 338.0, "PBE0-D3(BJ)": 321.0, "r²SCAN-D4": 323.5, "ωB97M(2)": 349.3, "CCSD(T)": 365.0}, {"member": "SeCl(OEt)", "ωB97M-V": 223.4, "PBE0-D3(BJ)": 217.2, "r²SCAN-D4": 215.2, "ωB97M(2)": 238.6, "CCSD(T)": 235.0}, {"member": "TeCl(OEt)", "note": "TeCl has a degenerate ground state, whose spin–orbit lowering (about 22 kJ/mol to first order) is treated only roughly, and may be missed in part or wholly. Every method shares that error.", "ωB97M-V": 211.6, "PBE0-D3(BJ)": 205.3, "r²SCAN-D4": 203.3, "ωB97M(2)": 227.8, "CCSD(T)": 226.4}], "agreement": {"margin": 4.0, "all methods": {"on_each_member's_sign": {"agree": 4, "disagree": 0}, "on_each_pair's_order": {"agree": 6, "disagree": 0}}, "PBE0-D3(BJ) against ωB97M-V": {"on_each_member's_sign": {"agree": 4, "disagree": 0}, "on_each_pair's_order": {"agree": 6, "disagree": 0}, "mean_difference": -14.6, "mean_absolute_difference_as_percent_of_the_mean_size": 5.0, "mean_absolute_difference_in_changes_between_members_as_percent_of_their_mean_size": 12.1}, "r²SCAN-D4 against ωB97M-V": {"on_each_member's_sign": {"agree": 4, "disagree": 0}, "on_each_pair's_order": {"agree": 6, "disagree": 0}, "mean_difference": -14.5, "mean_absolute_difference_as_percent_of_the_mean_size": 5.0, "mean_absolute_difference_in_changes_between_members_as_percent_of_their_mean_size": 9.7}, "ωB97M(2) against ωB97M-V": {"on_each_member's_sign": {"agree": 4, "disagree": 0}, "on_each_pair's_order": {"agree": 6, "disagree": 0}, "mean_difference": 7.98, "mean_absolute_difference_as_percent_of_the_mean_size": 4.6, "mean_absolute_difference_in_changes_between_members_as_percent_of_their_mean_size": 13.0}, "CCSD(T) against ωB97M-V": {"on_each_member's_sign": {"agree": 4, "disagree": 0}, "on_each_pair's_order": {"agree": 6, "disagree": 0}, "mean_difference": 15.9, "mean_absolute_difference_as_percent_of_the_mean_size": 5.5, "mean_absolute_difference_in_changes_between_members_as_percent_of_their_mean_size": 8.3}}}, {"quantity": "the length of the bond that breaks, in Å", "methods_and_checks": ["Relaxed in PBE0-D3(BJ), in the DFT code. On 33 measured gas-phase bond lengths, PBE0-D3(BJ) is off by a mean of 0.009 Å (0.5%), and passes the marks that were set beforehand."], "members": [{"member": "MgCl(OEt)", "PBE0-D3(BJ)": 1.751}, {"member": "ZnCl(OEt)", "PBE0-D3(BJ)": 1.756}, {"member": "SeCl(OEt)", "PBE0-D3(BJ)": 1.761}, {"member": "TeCl(OEt)", "PBE0-D3(BJ)": 1.931}]}]}